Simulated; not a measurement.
{"formula": "K6Yb3P5S20", "space_group": "C2/c", "property": "formation and cohesive energy", "units": {"formation energy": "eV per atom", "cohesive energy": "eV per atom"}, "notes": ["These energies are for 0 K, without zero-point motion, and without spin–orbit coupling unless their method names it.", "The starting structure is a measured one from the Crystallography Open Database, with 136 atoms in the primitive cell.", "Each ground state has the lowest of a few collinear magnetic orders, which needn't be the real crystal's.", "A method without structure_from relaxed the crystal itself. Its time sums all of its runs on this crystal, with any search of magnetic orders. A method with structure_from starts from that ground state, whose runs its time leaves out, and so does one with relaxed_again_from, which then relaxes the crystal by its own method. Runs on elements and free atoms, which many crystals share, are mostly left out too. Machines differ, so like runs' times can differ severalfold. K-points are counted before symmetry."], "notes_on_several_methods": [{"methods": ["LDA", "BLYP", "PBE", "PBEsol", "revPBE", "RPBE", "PBE+D3", "revPBE+D3", "r²SCAN+D4"], "note": "The ground state's runs didn't search the filling of the open d or f shell, so a state of lower energy, perhaps with a gap, may have been missed."}, {"methods": ["r²SCAN+D3", "r²SCAN+D4", "r²SCAN+rVV10", "r²SCAN+rVV10, corrected for spin–orbit coupling"], "note": "r²SCAN binds trivalent Yb too weakly, by about 0.6 eV for each Yb atom beyond its usual error, and a compound of divalent Yb too weakly as well, in our tests against measurement. It also puts Yb's filled 4f levels too high, which narrows the gap of a compound of divalent Yb or closes it."}], "calculated": {"the local density approximation": [{"method": "LDA", "program": "our DFT code", "notes": ["Its PAW files were made for PBE, and in tests two programs' LDA formation energies typically differed by 0.01 eV per atom, and by 0.02 in oxides."], "values": {"formation energy": -0.999}, "magnetic_order": "ferromagnetic, undecided", "vCPU_hours": 6290, "longest_run": "Our DFT code, LDA single point (136 atoms, 12 k-points, spin-polarised, light settings): 16 h on 32 vCPUs (Intel Xeon)"}], "GGAs": [{"method": "BLYP", "program": "our DFT code", "values": {"formation energy": -1.007}, "magnetic_order": "ferromagnetic, undecided", "vCPU_hours": 6301, "longest_run": "Our DFT code, BLYP relaxation (136 atoms, 12 k-points, spin-polarised, 11 steps): 10 h on 32 vCPUs (AMD EPYC)"}, {"method": "PBE", "program": "our DFT code", "values": {"formation energy": -0.981}, "magnetic_order": "ferromagnetic, undecided", "vCPU_hours": 6198, "longest_run": "Our DFT code, PBE relaxation (136 atoms, 12 k-points, spin-polarised, 10 steps): 8.8 h on 32 vCPUs (AMD EPYC)"}, {"method": "PBEsol", "program": "our DFT code", "values": {"formation energy": -0.987}, "magnetic_order": "ferromagnetic, undecided", "vCPU_hours": 6710, "longest_run": "Our DFT code, PBEsol relaxation (136 atoms, 12 k-points, spin-polarised, 8 steps): 18 h on 32 vCPUs (Intel Xeon)"}, {"method": "revPBE", "program": "our DFT code", "values": {"formation energy": -0.947}, "magnetic_order": "ferromagnetic, undecided", "vCPU_hours": 7124, "longest_run": "Our DFT code, revPBE relaxation (136 atoms, 12 k-points, spin-polarised, 11 steps): 9.8 h on 32 vCPUs (AMD EPYC)"}, {"method": "RPBE", "program": "our DFT code", "values": {"formation energy": -0.945}, "magnetic_order": "ferromagnetic, undecided", "vCPU_hours": 6713, "longest_run": "Our DFT code, RPBE relaxation (136 atoms, 12 k-points, spin-polarised, 10 steps): 9.7 h on 32 vCPUs (AMD EPYC)"}], "GGAs with dispersion forces": [{"method": "PBE+D3", "program": "our DFT code", "values": {"formation energy": -1.004}, "magnetic_order": "ferromagnetic, undecided", "vCPU_hours": 6919, "longest_run": "Our DFT code, PBE+D3 single point, with its SCF unconverged (136 atoms, 30 k-points, spin-polarised): 10 h on 32 vCPUs (Intel Xeon)"}, {"method": "revPBE+D3", "program": "our DFT code", "caution": "Some of these results are doubtful; see the notes after them.", "values": {"formation energy": -1.009}, "magnetic_order": "ferromagnetic, undecided", "vCPU_hours": 7703, "longest_run": "Our DFT code, revPBE+D3 relaxation (136 atoms, 12 k-points, spin-polarised, 12 steps): 15 h on 32 vCPUs (Intel Xeon)", "notes_on_the_results": {"notes": ["Its relaxation moved far from the starting structure, so its bonding may differ from the real crystal's."]}}], "meta-GGAs": [{"method": "r²SCAN+D3", "program": "our DFT code", "values": {"formation energy": -1.167}, "magnetic_order": "ferrimagnetic, undecided", "vCPU_hours": 5063, "longest_run": "Our DFT code, r²SCAN+D3 single point (136 atoms, 12 k-points, spin-polarised): 17 h on 32 vCPUs (Intel Xeon)"}, {"method": "r²SCAN+D4", "program": "our DFT code", "values": {"formation energy": -1.155}, "magnetic_order": "ferromagnetic, undecided", "vCPU_hours": 10310, "longest_run": "Our DFT code, r²SCAN+D4 relaxation (136 atoms, 12 k-points, spin-polarised, 22 steps): 19 h on 32 vCPUs (AMD EPYC)"}, {"method": "r²SCAN+rVV10", "program": "our DFT code", "values": {"formation energy": -1.156, "cohesive energy": 3.85}, "magnetic_order": "ferrimagnetic, undecided", "vCPU_hours": 5731, "longest_run": "Our DFT code, r²SCAN+rVV10 single point (136 atoms, 12 k-points, spin-polarised): 20 h on 32 vCPUs (Intel Xeon)"}, {"method": "r²SCAN+rVV10, corrected for spin–orbit coupling", "program": "our DFT code", "structure_from": "r²SCAN+rVV10", "spin_orbit_shift_from": {"formation energy": "r²SCAN+rVV10+SOC in our DFT code"}, "values": {"formation energy": -1.163}, "vCPU_hours": 153, "longest_run": "Our DFT code, r²SCAN+rVV10+SOC single point with band energies (136 atoms, 4 k-points, bands at 12 k-points): 4.8 h on 32 vCPUs (AMD EPYC)"}]}, "without_a_value": [{"methods": ["r²SCAN in our DFT code", "AM05 in VASP", "BEEF-vdW in VASP", "vdW-DF2 in VASP", "rev-vdW-DF2 in VASP", "optB86b-vdW in VASP", "optB88-vdW in VASP", "vdW-DF-cx in VASP", "vdW-DF3-opt2 in VASP", "rVV10 in VASP", "LAK in VASP", "PBEsol in VASP", "r²SCAN in VASP", "r²SCAN in ABINIT", "PBE in VASP", "SCAN in VASP", "revTPSS in VASP", "MS2 in VASP", "r²SCAN-L in VASP"], "why": "It gave no result. It was stopped before it finished."}, {"methods": ["HSE06 in our DFT code", "HSE06+D3 in our DFT code", "HSEsol in our DFT code", "PBE0 in our DFT code", "B3LYP in our DFT code", "r²SCAN0 in our DFT code"], "why": "It gave no result. For this cell, the hybrid's levels need more than 48 GiB of memory, and no run with more gave a result here."}, {"methods": ["r²SCANh in our DFT code"], "why": "It gave no result. The electrons did not reach self-consistency."}, {"methods": ["OFR2 in VASP"], "why": "Our set-up doesn't run it."}], "notes_on_the_results": {"notes_on_several_methods": [{"methods": "all", "note": "Its formation energy is from bcc K (space group Im-3m), fcc Yb (space group Fm-3m), black P (space group Cmce; measured enthalpies usually start from red P or else from white P, which lies higher) and orthorhombic S₈ (space group Fddd)."}]}}